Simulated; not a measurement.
{"step": "CHNH* → CH* + NH*", "face": "TiSi(210)", "about": "Part of a network of reactions for the thermal atomic layer deposition of TiSi on itself. The slab was cut from the crystal at rev-vdW-DF2's lattice (a = 6.520, b = 3.632, c = 4.994 Å), and is 8.2 Å thick, with its lowest 56% of atoms held and Si outermost. In rev-vdW-DF2 it had the lowest surface energy of 38 endings of 9 low-index faces that aren't polar, each in its smallest cell, at chemical potentials midway between those of the film's equilibria with its two neighbouring solids. In rev-vdW-DF2's tests of this slab with Cl, CO and an adatom, a finer k-mesh than the energies' moved an energy of adsorption by up to 0.005 eV (0.3%), a wider cell (where the site was the same) by 0.006 eV (0.4%), and more held layers by 0.03 eV (1.6%), where the percentages are of those energies' mean size.", "method": "Plane-wave PAW DFT in our DFT code. rev-vdW-DF2 made the structures and vibrations, from starts that learned potentials proposed, and r²SCAN+rVV10, optB88-vdW and RPBE are single points on those structures. optB88-vdW is close kin to rev-vdW-DF2, so their agreement shows little, and RPBE has no dispersion, so it binds large fragments too weakly. A star marks what is adsorbed. Each fragment is alone in its cell on a clean face, where a film that grows is crowded and rough. Energies are electronic, with no zero-point energy unless they say so. The slab is Ti32Si32, with its lowest 36 atoms held, in a cell of 0.97 nm² by 22.5 Å, with a dipole correction. Its k-mesh is 2×2 shifted for structures and 3×3 shifted for energies, which are extrapolated from a Gaussian smearing of 0.2 eV. Each energy had a search for lower electronic states. rev-vdW-DF2's also tested for a magnet, and the other methods have spin only where it found one. Wavenumbers are with the slab held still, so by the reduced mass the stretch of a bond to one of its atoms is too low, by up to about half where that atom is much the lighter. Reactants and products are each at their lowest found, and apart, from runs that aren't among those timed here. Atoms count as bonded within 1.22 times the sum of their covalent radii plus 0.1 Å, and hollows of different stacking aren't told apart.", "search": "The learned potential PET-MAD began 18 scans and 40 guesses with the bonds half made, and refined the lowest, which it also tried at 24 other places. Another learned potential climbed from 32 copies of the lowest tops. DFT tried 3 of the lowest paths, and a lower one may exist. Moves between sites and conformers are taken to be faster than the step. One calculator jumped between all these structures, which is the likely cause of any warning on its trajectory's energy.", "known_errors": ["Against 15 barriers of small molecules on Ru, Rh, Ir and NiAl, derived from measurements (three are those of functionals that match molecular beams, one of them RPBE), the mean absolute error was 0.41 eV (46% of the mean size) in rev-vdW-DF2, 0.50 (55%) in r²SCAN+rVV10, 0.35 (39%) in optB88-vdW and 0.16 (18%) in RPBE. On average rev-vdW-DF2 put the 7 from the gas 0.56 eV (77%) too low, the 5 splittings on the surface 0.29 eV (31%) too low and the 3 recombinations 0.28 eV (22%) too high. In rev-vdW-DF2, 29 differences between them of over 0.2 eV (0.87 on average) were 58% off, and 86% had the right sign. So rev-vdW-DF2 missed our pass mark (0.2 eV and 25%, with differences under 50% off and 85% right in sign). RPBE met it. Trends between faces are barely tested. No measured case had a halogen, a precursor or a large ligand, or was on Mo or a silicide.", "A random 162 steps were searched again on PET-MAD alone, about three times as hard and from another seed. In rev-vdW-DF2 its top was over 0.1 eV lower (about 14% of a typical barrier) in 24, and that much higher in 11. Only 10 of the lower ones were converged saddles that lead to the products, and those were at most 0.5 eV lower.", "As a test of the program alone, VASP made r²SCAN+rVV10 single points on the same structures for 1099 steps of smaller fragments without spin. Its barriers differed from our DFT code's by a mean 0.004 eV (0.6% of their mean size), and by at most 0.03."], "outcome": "The top is a saddle that was converged on DFT's forces, with a negative curvature along its mode. DFT relaxations from its two sides gave the structures before and after it. Those could stop at 0.05 eV/Å, so either may be a shelf and no true minimum.", "top_above_the_reactants_eV": {"rev-vdW-DF2": 0.86, "r²SCAN+rVV10": 0.87, "optB88-vdW": 0.89, "RPBE": 0.98, "range": "0.12 eV, 13% of their mean size (0.03 eV without RPBE)"}, "reaction_energy_eV": {"rev-vdW-DF2": -0.85, "r²SCAN+rVV10": -0.98, "optB88-vdW": -0.88, "RPBE": -0.75, "range": "0.23 eV, 27% of their mean size (0.13 eV without RPBE)", "signs": "agree"}, "rates": {"about": "By transition-state theory, at kT/h over the highest in free energy of the top and the two sides, with no tunnelling, diffusion or count of equivalent paths. Where two fragments meet, a constant is per site, and is to be multiplied by both coverages. The adsorbate's atoms vibrate harmonically on a rigid slab, with imaginary modes and those under 50 cm⁻¹ raised to that, which understates the entropy of what is loosely bound.", "°C": [200, 300, 400], "forward": {"rev-vdW-DF2_zero_point_change_to_the_top_eV": -0.1, "rev-vdW-DF2_prefactor_over_the_top_at_300_°C_per_s": "1.1e+13", "log10_rate_constant_per_s": {"rev-vdW-DF2": [4.9, 6.4, 7.4], "r²SCAN+rVV10": [4.7, 6.3, 7.3], "optB88-vdW": [4.5, 6.1, 7.2], "RPBE": [3.5, 5.3, 6.5], "range": [1.4, 1.1, 0.9], "range_without_RPBE": [0.4, 0.3, 0.2]}}, "backward": {"rev-vdW-DF2_zero_point_change_to_the_top_eV": 0.01, "rev-vdW-DF2_prefactor_over_the_top_at_300_°C_per_s": "6.9e+12", "log10_rate_constant_per_s": {"rev-vdW-DF2": [-5.4, -2.2, 0.0], "r²SCAN+rVV10": [-7.0, -3.5, -1.1], "optB88-vdW": [-6.2, -2.8, -0.5], "RPBE": [-5.8, -2.5, -0.2], "range": [1.6, 1.3, 1.1], "range_without_RPBE": [1.6, 1.3, 1.1]}}}, "in_rev-vdW-DF2": {"apart": {"CHNH*": "C to 1 Si and 1 Ti; N to 2 Ti", "CH*": "C to 1 Si and 2 Ti", "NH*": "N to 1 Si and 2 Ti"}, "along_the_path": {"before": {"eV_against_the_top_on_the_structures_mesh": -0.75, "parting_C1–N3_Å": 1.38, "bonded": "C to 1 Si and 1 Ti; N to 2 Ti"}, "top": {"eV_against_the_top_on_the_structures_mesh": 0.0, "parting_C1–N3_Å": 1.82, "bonded": "C to 1 Si and 2 Ti; N to 1 Si and 2 Ti"}, "after": {"eV_against_the_top_on_the_structures_mesh": -1.21, "parting_C1–N3_Å": 2.73, "bonded": "C to 1 Si and 2 Ti; N to 1 Si and 2 Ti"}}, "at_the_top": {"bonds_to_the_slab_Å": {"C1–Ti(s)": [2.06, 2.17], "C1–Si(s)": [2.08], "N3–Si(s)": [1.81], "N3–Ti(s)": [2.14, 2.28]}, "own_bonds_Å": {"C1–H2": 1.1, "C1–N3": 1.82, "N3–H4": 1.02}, "bader_charge_e": -1.84, "bader_charges_e": {"C1": -0.82, "H2": 0.06, "N3": -1.48, "H4": 0.39}, "work_function_eV": {"clean": 4.59, "with_it": 4.1}, "d_band_centre_of_the_bonded_atoms_when_clean_eV": 1.03, "largest_move_of_a_slab_atom_Å": 0.34, "wavenumbers_cm-1": "495i 252 309 374 510 540 586 736 866 1012 3009 3386", "structure_Å": "C1 0.00 0.00 0.78; H2 -0.35 0.11 1.81; N3 1.63 0.80 0.89; H4 1.68 1.03 1.88; Ti(s) 0.16 1.38 -0.75; Ti(s) -0.46 -1.73 -0.45; Si(s) 1.77 -0.79 0.02; Ti(s) 3.16 1.55 -0.40"}}, "run_times": ["a search for a fragment's poses with the learned potential PET-MAD (68 atoms): 117 s on 16 vCPUs (AMD EPYC).", "a search for a step's saddles with the learned potential PET-MAD (68 atoms): 632 s on 16 vCPUs (AMD EPYC).", "rev-vdW-DF2 search for a saddle and its ends in our DFT code, with the learned potential PET-MAD choosing the steps (68 atoms): 554 s on 16 vCPUs (Intel Xeon).", "rev-vdW-DF2 relaxation of a slab in our DFT code (64 atoms): 52 s on 16 vCPUs (Intel Xeon).", "rev-vdW-DF2 single point on a slab in our DFT code, with a search for lower electronic states, 3 runs (64 to 68 atoms): 15 to 640 s each on 16 vCPUs (AMD EPYC, Intel Xeon).", "r²SCAN+rVV10 single point on a slab in our DFT code, with a search for lower electronic states, 2 runs (64 to 68 atoms): 202 to 273 s each on 16 vCPUs (Intel Xeon).", "optB88-vdW single point on a slab in our DFT code, with a search for lower electronic states, 2 runs (64 to 68 atoms): 37 to 38 s each on 16 vCPUs (AMD EPYC, Intel Xeon).", "RPBE single point on a slab in our DFT code, with a search for lower electronic states, 2 runs (64 to 68 atoms): 58 to 65 s each on 16 vCPUs (Intel Xeon).", "searches for saddles and their ends with a learned potential, and not DFT (68 atoms): 11 s on one shared H100.", "rev-vdW-DF2 force constants of an adsorbate by finite differences in our DFT code (68 atoms): 300 s on 16 vCPUs (AMD EPYC)."]}